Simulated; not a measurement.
{"formula": "Y4CrOS6", "space_group": "Pmn2_1", "property": "electronic permittivity and Born charges", "method": {"name": "HSE06 perturbation theory, with the ions held, on the structure from r²SCAN, in its magnetic order", "program": "dft", "known_error": "In our tests of HSE06 on 15 magnetic insulators, beside four in which it gave no value or didn't finish, the electronic permittivity was typically 6% from the measured one, and no crystal's mean error was much over 10%, except in two compounds of Eu, whose values were 20 and 51% too high."}, "notes": ["The indices and the reflectance, at normal incidence, hold well below the gap and above the vibrations, and the polarisability is by Clausius and Mossotti's relation. A single permittivity is a mean over directions, and the single index and the reflectance follow from the mean electronic permittivity. The principal indices are listed lowest first, and the birefringence is their spread.", "Tensors have x along a and y in the plane of a and b, and a Born tensor is that of the atom at its site's listed position, with a row for each direction of the field. An element's sites are numbered in the structure's order.", "The remaining notes are on the crystal's structure and ground state.", "r²SCAN can choose the wrong magnetic order, or give one to a crystal that really has none.", "r²SCAN puts the magnetic metals Cr, Fe and Co too low in energy beside many of their compounds, so this crystal's energy above the hull may be too high."], "caution": "Some of these results are doubtful; see the notes after them.", "structure": {"cell": {"a": 9.067, "b": 15.716, "c": 6.538}, "sites": [["Y", "2a", 0, 0.0496, 0], ["Y", "2a", 0, 0.45, 0.4601], ["Y", "2a", 0, 0.5836, 0.9908], ["Y", "2a", 0, 0.8996, 0.5306], ["Y", "4b", 0.1999, 0.6506, 0.4628], ["Y", "4b", 0.2072, 0.8545, 0.9946], ["Cr", "2a", 0, 0.252, 0.8199], ["Cr", "2a", 0, 0.2531, 0.3192], ["O", "2a", 0, 0.5823, 0.3333], ["O", "2a", 0, 0.9162, 0.8688], ["S", "2a", 0, 0.1256, 0.6175], ["S", "2a", 0, 0.3772, 0.0533], ["S", "2a", 0, 0.7171, 0.7374], ["S", "2a", 0, 0.7779, 0.2473], ["S", "4b", 0.1858, 0.1873, 0.0983], ["S", "4b", 0.187, 0.3113, 0.5658], ["S", "4b", 0.1942, 0.9818, 0.2902], ["S", "4b", 0.2008, 0.5176, 0.7358]], "relaxed_in": "r²SCAN", "starting_structure": "a guess, made by putting other elements into another crystal's structure, and relaxing or resizing it with learned potentials"}, "values": {"electronic_permittivity": 6.58, "refractive_index": 2.57, "principal_refractive_indices": [2.545, 2.547, 2.605], "birefringence": 0.059, "reflectance_below_the_gap": 0.193, "electronic_polarisability_Å3_per_formula_unit": 36.2, "electronic_permittivity_tensor": [[6.49, 0, 0], [0, 6.48, 0], [0, 0, 6.78]], "born_charges_e": [{"site": "Y1", "mean": 3.93, "tensor": [[3.73, 0, 0], [0, 4.33, -0.44], [0, -0.15, 3.74]]}, {"site": "Y2", "mean": 4.1, "tensor": [[3.92, 0, 0], [0, 4.38, 0.33], [0, 0.06, 4.0]]}, {"site": "Y3", "mean": 4.22, "tensor": [[4.1, 0, 0], [0, 4.17, -0.05], [0, -0.02, 4.38]]}, {"site": "Y4", "mean": 4.14, "tensor": [[4.02, 0, 0], [0, 4.11, -0.22], [0, -0.17, 4.28]]}, {"site": "Y5", "mean": 4.01, "tensor": [[4.27, 0.11, -0.32], [0.15, 3.89, -0.18], [-0.1, -0.07, 3.87]]}, {"site": "Y6", "mean": 4.05, "tensor": [[4.21, -0.24, -0.26], [-0.26, 4.07, 0.19], [-0.11, 0.08, 3.86]]}, {"site": "Cr1", "mean": 1.74, "tensor": [[1.29, 0, 0], [0, 1.43, 0.1], [0, 0.03, 2.5]]}, {"site": "Cr2", "mean": 1.75, "tensor": [[1.43, 0, 0], [0, 1.26, 0.14], [0, 0.03, 2.55]]}, {"site": "O1", "mean": -3.17, "tensor": [[-3.1, 0, 0], [0, -3.18, 0.04], [0, 0.01, -3.24]]}, {"site": "O2", "mean": -3.21, "tensor": [[-3.27, 0, 0], [0, -3.14, -0.18], [0, -0.21, -3.23]]}, {"site": "S1", "mean": -2.28, "tensor": [[-2.18, 0, 0], [0, -2.25, 0.26], [0, 0.03, -2.42]]}, {"site": "S2", "mean": -2.45, "tensor": [[-2.35, 0, 0], [0, -2.49, -0.49], [0, -0.27, -2.5]]}, {"site": "S3", "mean": -2.59, "tensor": [[-2.52, 0, 0], [0, -2.6, 0.12], [0, 0.05, -2.66]]}, {"site": "S4", "mean": -2.56, "tensor": [[-2.64, 0, 0], [0, -2.42, 0.19], [0, 0.14, -2.61]]}, {"site": "S5", "mean": -2.36, "tensor": [[-2.46, 0.17, -0.1], [0.12, -2.21, 0.23], [0.12, 0.14, -2.4]]}, {"site": "S6", "mean": -2.36, "tensor": [[-2.34, -0.07, -0.41], [-0.05, -2.31, -0.14], [-0.27, 0.04, -2.45]]}, {"site": "S7", "mean": -2.56, "tensor": [[-2.37, 0, -0.15], [-0.05, -2.71, -0.06], [-0.23, -0.09, -2.61]]}, {"site": "S8", "mean": -2.58, "tensor": [[-2.53, -0.04, -0.11], [-0.05, -2.54, 0.05], [-0.13, 0.09, -2.67]]}]}, "ground_state": {"method": "r²SCAN", "program": "dft", "energy_above_hull_meV_per_atom": 60, "magnetic_order": "ferrimagnetic"}, "notes_on_the_results": {"notes": ["Where the gap without exact exchange is narrow or closed, as it is here, HSE06's electronic permittivity can be far off.", "The structure's stability wasn't tested in HSE06. In r²SCAN a vibration at Γ is imaginary, at 56i cm⁻¹.", "The remaining notes are on the crystal's structure and ground state.", "The crystal's relaxation began in space group P6_3mc with 24 atoms in the primitive cell, and didn't keep that symmetry.", "Its opposed Cr moments are equal, as in an antiferromagnet, and it counts as ferrimagnetic only because no symmetry relates their sites.", "Against the structure on which the magnetic orders were first compared, the lowest one's relaxation shifts atoms by up to 0.30 Å.", "Without a U, the gap in r²SCAN of a compound with moments on an open d shell can be several times too narrow."]}, "run_times": {"this_property": ["HSE06 single point (48 atoms, 12 k-points, spin-polarised): 3.5 min on 16 vCPUs (AMD EPYC).", "HSE06 DFPT permittivity and Born charges with their ground state (48 atoms, 12 k-points, further k-points of its own for the field's response, spin-polarised): 28 min on 32 vCPUs (AMD EPYC).", "Together these used 16 vCPU-hours."]}}